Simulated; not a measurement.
{"formula": "Sr3ScSb3", "space_group": "P2_1/c", "property": "relaxed structure and formation energy", "method": {"name": "r²SCAN+rVV10", "program": "dft"}, "notes": ["A learned potential took the relaxation's first steps, and DFT finished it. No distortion of lower symmetry was looked for, except any that an order of spins or orbitals brings, so the crystal may be unstable against one.", "The values with spin–orbit coupling rest on a further run, with no atom moved. All the others leave it out.", "The hull is built from a list of measured and predicted phases of these elements, in the same method. Most of those were relaxed by a learned potential and then loosely by DFT, which in a few left the potential's cell as it was.", "In our tests the cohesive energies of 22 transition metals missed by 0.4 eV per atom on average, and a compound carries its elements' errors in proportion.", "A label such as Sr1 counts that element's sites, in the structure's order.", "Our list of phases has no other structure of this formula, so none was compared.", "The gap in r²SCAN+rVV10 is typically 20 to 30% too narrow, by our tests."], "values": {"formation_energy_eV_per_atom": -1.217, "energy_above_hull_meV_per_atom": 8, "cohesive_energy_eV_per_atom": 3.85, "band_gap_eV": 1.36, "gap_is_direct": false, "least_direct_gap_eV": 1.38, "density_g_per_cm3": 4.45, "volume_Å3_per_atom": 35.89, "magnetic_order": "none", "formation_energy_with_spin_orbit_eV_per_atom": -1.218, "band_gap_with_spin_orbit_eV": 1.32, "least_direct_gap_with_spin_orbit_eV": 1.32, "dimensions_of_bonding": 3, "is_polar": false, "nearest_neighbours_Å": {"Sc–Sb": 2.77, "Sr–Sb": 3.23}, "neighbours": {"Sr1": "6 Sb at 3.36 to 3.59 Å", "Sr2": "6 Sb at 3.26 to 3.67 Å and 1 Sc at 3.45 Å", "Sr3": "6 Sb at 3.23 to 3.89 Å and 2 Sc at 3.58 and 3.60 Å", "Sc": "4 Sb at 2.77 to 2.90 Å, 3 Sr (1 at 3.45, 1 at 3.58 and 1 at 3.60 Å) and 1 Sc at 3.65 Å", "Sb1 and Sb2": "1 Sc at 2.77 to 2.79 Å and 6 Sr at 3.23 to 3.67 Å", "Sb3": "2 Sc at 2.81 and 2.90 Å (80° apart) and 6 Sr at 3.31 to 3.89 Å"}, "lowest_mixture_of_other_formulas": [{"formula": "Sr11ScSb9", "space_group": "Iba2", "share_of_atoms": 0.818, "formation_energy_eV_per_atom": -1.265, "structure_is_by_analogy": true}, {"formula": "Sc5Sb3", "space_group": "Pnma", "share_of_atoms": 0.104, "formation_energy_eV_per_atom": -0.991, "structure_is_from": "the Materials Project"}, {"formula": "ScSb", "space_group": "Fm-3m", "share_of_atoms": 0.078, "formation_energy_eV_per_atom": -1.13, "structure_is_from": "the Materials Project"}], "energy_above_that_mixture_meV_per_atom": 8}, "structure": {"cell": {"a": 9.324, "b": 8.369, "c": 13.035, "beta": 98.88}, "sites": [["Sr", "4e", 0.0928, 0.2373, 0.0841], ["Sr", "4e", 0.2223, 0.7399, 0.2254], ["Sr", "4e", 0.4007, 0.1854, 0.8865], ["Sc", "4e", 0.3169, 0.5806, 0.9644], ["Sb", "4e", 0.0969, 0.0771, 0.3362], ["Sb", "4e", 0.2457, 0.6014, 0.4945], ["Sb", "4e", 0.4372, 0.0803, 0.6469]], "relaxed_in": "r²SCAN+rVV10", "before_relaxation": {"source": "a guess, made by putting other elements into another crystal's structure, and relaxing or resizing it with learned potentials", "space_group": "P2_1/c", "cell": {"a": 9.394, "b": 8.386, "c": 13.095, "beta": 98.34}, "sites": [["Sr", "4e", 0.0907, 0.2385, 0.0824], ["Sr", "4e", 0.2189, 0.7395, 0.2243], ["Sr", "4e", 0.4027, 0.1835, 0.8863], ["Sc", "4e", 0.3183, 0.5816, 0.9627], ["Sb", "4e", 0.1005, 0.079, 0.3347], ["Sb", "4e", 0.2452, 0.6005, 0.4948], ["Sb", "4e", 0.4327, 0.0791, 0.6466]]}}, "notes_on_the_results": {"notes": ["The formation energy is relative to fcc Sr (ferromagnetic in r²SCAN+rVV10, unlike the real metal; the moments lower that metal by about 8 meV per Sr atom), hcp Sc (ferromagnetic in r²SCAN+rVV10, unlike the real metal; the moments lower that metal by about 40 meV per Sc atom) and rhombohedral Sb.", "The relaxed crystal is itself among the listed phases, one built by analogy with a form of Ba₃ScSb₃.", "No moments survive from a start with parallel spins.", "The band gap is indirect, from a point near k = (0, 0.34, 0) to Γ. At their nearest, the two edges' k-points lie 0.26 Å⁻¹ apart. The least direct gap lies at a point near k = (0, 0.34, 0). Here k is in the reciprocal axes of the conventional cell."], "on_the_method": {"known_error": "On compounds with a large volume per atom in our tests, it missed measured formation enthalpies by 0.06 eV per atom and volumes by 1.7% on average. Its competing phases and elements may have used any of our builds. Put on one zero, their energies agreed within 0.13 meV per atom in nine of ten, but about one magnetic run in fifty ended in another state."}}, "run_times": {"relaxation_and_ground_state": ["The learned potential PET-MAD, first guess at the structure, which DFT may not use (28 atoms): 13 s on 4 vCPUs (Intel Xeon).", "r²SCAN+rVV10 single point (28 atoms, 12 k-points, spin-polarised): 22 s on 16 vCPUs (AMD EPYC).", "r²SCAN+rVV10 single point (28 atoms, 8 k-points): 26 s on 4 vCPUs (AMD EPYC).", "r²SCAN+rVV10 relaxation, 2 runs (28 atoms): 25 s (48 k-points, 2 steps) and 26 s (12 k-points, 6 steps) on 16 vCPUs (AMD EPYC).", "r²SCAN+rVV10 single point with band energies, 2 runs (28 atoms, 12 k-points): 25 s (bands at 14 k-points) and 33 s (bands at 43 k-points) on 16 vCPUs (AMD EPYC).", "r²SCAN+rVV10+SOC single point with band energies (28 atoms, 8 k-points, bands at 14 k-points): 52 s on 16 vCPUs (AMD EPYC).", "Together these used 51 vCPU-minutes."]}}